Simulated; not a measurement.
{"material": "amorphous Sb₈Se₉₂", "nominal_atomic_percent": {"Sb": 8.0, "Se": 92.0}, "how_its_cells_were_made": "A learned potential (a NEP) cooled 6 melts of about 100 atoms (starting temperature 1200 K) at 0.7 K/ps, under 0.3 GPa, and another, PET-MAD, annealed them. VASP, in r²SCAN+rVV10 without spin, then relaxed each glass's atoms and volume at 0 K. The melts were cooled under a load, which was chosen to bring six trial glasses near their measured densities. So fast a quench leaves more disorder than a real glass has, and the composition may really crystallise or unmix.", "cell": "Number 5 of 6. One cell's values scatter about the glass's.", "atoms_in_the_cell": {"Sb": 8, "Se": 92}, "structure": {"method": "A learned potential's quench, last relaxed in r²SCAN+rVV10 by our DFT code.", "cubic_cell_side_angstrom": 14.655, "positions_angstrom": {"Sb": [[5.0, 4.34, 12.99], [3.88, 10.8, 1.26], [9.62, 7.3, 4.55], [7.47, 5.25, 1.11], [12.9, 9.9, 13.22], [2.18, 6.92, 6.19], [2.61, 12.99, 4.07], [13.36, 4.85, 4.4]], "Se": [[11.94, 9.09, 9.53], [13.45, 6.18, 2.16], [7.44, 8.44, 3.67], [8.15, 6.66, 9.99], [0.37, 9.05, 14.5], [7.19, 14.29, 6.24], [9.66, 6.25, 8.2], [7.0, 13.08, 12.98], [8.83, 11.17, 9.72], [3.88, 4.69, 6.21], [5.75, 9.06, 9.13], [8.65, 14.05, 4.35], [7.19, 6.09, 6.18], [7.72, 12.98, 0.54], [9.42, 11.33, 0.33], [13.07, 12.99, 6.77], [13.92, 9.37, 10.89], [12.02, 7.44, 13.2], [9.28, 13.35, 10.49], [3.86, 11.62, 6.71], [14.28, 11.62, 5.34], [6.28, 5.37, 9.64], [2.11, 13.86, 1.62], [11.91, 2.61, 6.2], [1.54, 5.69, 11.29], [13.21, 2.77, 2.84], [0.61, 7.59, 2.82], [10.08, 2.62, 14.3], [8.13, 2.69, 0.94], [10.5, 10.87, 5.15], [9.95, 6.15, 1.4], [6.78, 9.29, 12.84], [12.88, 0.05, 10.27], [3.78, 4.78, 0.57], [2.39, 12.77, 11.12], [4.57, 7.1, 9.03], [7.85, 2.97, 4.08], [11.8, 1.42, 4.2], [3.7, 0.94, 13.1], [4.7, 9.68, 5.69], [3.02, 0.02, 7.65], [14.52, 8.19, 5.59], [0.13, 0.83, 9.13], [5.71, 1.94, 13.88], [2.52, 2.97, 5.3], [7.28, 3.7, 6.21], [13.62, 13.11, 3.48], [5.83, 6.75, 4.33], [3.56, 1.85, 10.91], [8.35, 1.01, 7.72], [0.32, 12.6, 12.24], [0.48, 2.31, 12.15], [9.42, 1.82, 12.19], [5.22, 13.2, 3.7], [8.47, 11.74, 4.2], [9.94, 3.67, 10.86], [12.1, 3.26, 10.06], [1.96, 10.92, 7.98], [2.25, 6.47, 14.36], [9.95, 7.73, 14.29], [2.76, 10.67, 10.16], [14.54, 8.35, 7.99], [10.1, 9.62, 10.95], [9.95, 8.31, 7.03], [3.84, 1.11, 5.65], [5.43, 0.4, 2.22], [0.26, 1.32, 14.31], [4.78, 8.33, 1.14], [3.18, 7.18, 12.37], [11.94, 13.58, 13.61], [2.45, 10.44, 3.38], [13.65, 6.21, 8.54], [10.92, 4.65, 5.35], [5.59, 2.48, 3.29], [0.11, 12.54, 1.57], [6.96, 8.97, 0.55], [14.13, 0.45, 6.87], [11.06, 9.28, 3.54], [13.55, 3.99, 11.83], [10.18, 14.53, 8.65], [2.32, 4.48, 9.52], [11.36, 12.41, 0.97], [6.67, 9.37, 6.98], [12.62, 0.98, 14.55], [5.51, 11.26, 12.7], [4.99, 14.06, 8.73], [0.7, 4.95, 7.6], [5.59, 1.42, 9.84], [13.48, 12.43, 10.44], [2.1, 10.56, 13.97], [2.26, 6.15, 3.68], [7.3, 5.52, 13.23]]}}, "density": {"method": "The volume that VASP's r²SCAN+rVV10 gave after the learned potential's quench.", "known_error": "It was about 4% under the measured density in 32 chalcogenide glasses and films.", "g_per_cm3": 4.35}, "thermal_conductivity": {"method": "Calculated by the harmonic theory of Allen and Feldman, in r²SCAN+rVV10 without spin, by our plane-wave PAW DFT code. That relaxed the cell's atoms again at its volume, to 0.003 eV/Å, and found its force constants by perturbation theory, at 300 eV and Γ. They were interpolated to 4×4×4 wavevectors, with the long-ranged forces of the Born charges. A mode's diffusivity sums its couplings to the others by the heat flux, and we gave that sum's delta function a Gaussian's standard deviation of 0.33 meV, which is four spacings of the lower half of the modes. The modes have Bose–Einstein statistics, and the structure is frozen at every temperature. Anharmonicity, the long free paths of sound waves, any electrons' heat and a film's interfaces are left out.", "known_error": "It usually reads low, and it failed its check on changes. For about 35 chalcogenide glasses and films at room temperature, it gave a median of about 0.75 of the measured value, and 0.6 to 1.15 for eight in ten. Most bulk selenides read about 0.7, as did Ge₂Sb₂Te₅, the best-measured film, while one laboratory's films and two Te-rich glasses mostly read high. It followed the changes among bulk Ge–Ga–Se glasses, but among like tellurides it did worse than assuming none. Other temperatures are unchecked, and many such glasses soften or crystallise below 600 K.", "at_300_k_w_per_m_k": 0.126, "along_x_y_and_z_at_300_k_w_per_m_k": [0.13, 0.129, 0.119], "by_temperature_w_per_m_k": {"100 K": 0.118, "150 K": 0.123, "200 K": 0.125, "250 K": 0.126, "300 K": 0.126, "400 K": 0.127, "500 K": 0.127, "600 K": 0.127}}, "run_times": ["r²SCAN+rVV10 relaxation, perturbation theory with a field and Allen–Feldman sums in our DFT code (100 atoms): 1,321 s on 16 vCPUs (AMD EPYC)."]}